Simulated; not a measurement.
{"series": "On surfaces of AlF₃, a metal atom takes 1 Br in exchange for the surface's halide", "what_changes": "the face or the site", "about": "These values are gathered from the members' own records, and the series may have further members that aren't given here. A pair of members is compared in the methods that have both. The methods disagree on it if two put it in opposite orders, each by more than any stated margin, and it's otherwise too close to tell if one is within that margin. Signs are counted likewise. A percentage is null where the mean size is within the margin. Agreement between methods doesn't show that they're right.", "quantities": [{"quantity": "the energy to take up the last ligand from its acid, in eV", "methods_and_checks": ["A model of a step in thermal atomic layer etching. Materials and reagents are varied systematically, so this pair needn't be a known or workable etch. Each value is the energy of its equation's right side less the left, so a large positive one is a very unfavourable step. What isn't in square brackets is a gas. Each gas is the one written molecule, though some would condense or form dimers, as those of Al and Ga do strongly. Plane-wave PAW DFT, with no zero-point terms. Learned potentials proposed the structures, r²SCAN+rVV10 converged them, and any other method is a single point on those. RPBE has no dispersion term, so can put a state that dispersion binds, as it does a large adsorbed molecule, far too high. This sort missed our check against the temperatures at which chlorosilanes and TiCl₄ begin to etch fluoride powders, which tests only an order. Over 17 cases, the energy of an atom's whole removal from one flat face in r²SCAN+rVV10 put 28 of 38 like pairs (74%) in the measured order, where the mark was 75% and chance gives 50%. Those cases rest on seven slabs, and no other ligand or sort of surface was tested. With two or more ligands on the atom, one search alone can miss a far lower form. "], "members": [{"member": "amorphous AlF₃", "note": "[surface] + HBr → [Al with 1 Br] + HF. Its own record lists a doubt.", "r²SCAN+rVV10": 0.36, "HSE06-D3(BJ)": 0.24, "rev-vdW-DF2": 0.37, "RPBE": 0.37, "ωB97M-V": 0.32}, {"member": "α-AlF₃(01-12) at its fivefold site", "note": "[surface] + HBr → [Al with 1 Br] + HF. With 1 Br, 1 of the surface's own F has gone to a new site, and that state's energy includes this, on which the methods can differ much. By a learned potential, the surface with 1 Br on its Al atom and 1 F fewer is metastable by about 0.7 eV.", "r²SCAN+rVV10": 1.05, "HSE06-D3(BJ)": 0.96, "rev-vdW-DF2": 1.02, "RPBE": 1.24, "ωB97M-V": 0.99}, {"member": "α-AlF₃(01-12) at its sixfold site", "note": "[surface] + HBr → [Al with 1 Br] + HF.", "r²SCAN+rVV10": 0.38, "HSE06-D3(BJ)": 0.24, "rev-vdW-DF2": 0.38, "RPBE": 0.48, "ωB97M-V": 0.33}, {"member": "α-AlF₃(01-12) with one added AlF₃ unit", "note": "[surface] + HBr → [Al with 1 Br] + HF.", "r²SCAN+rVV10": 0.36, "HSE06-D3(BJ)": 0.23, "rev-vdW-DF2": 0.36, "RPBE": 0.34, "ωB97M-V": 0.32}, {"member": "α-AlF₃(11-20)", "note": "[surface] + HBr → [Al with 1 Br] + HF.", "r²SCAN+rVV10": 0.27, "HSE06-D3(BJ)": 0.15, "rev-vdW-DF2": 0.29, "RPBE": 0.42, "ωB97M-V": 0.23}], "agreement": {"margin": 0.03, "all methods but RPBE": {"on_each_member's_sign": {"agree": 5, "disagree": 0}, "on_each_pair's_order": {"agree": 7, "disagree": 0, "too_close_to_tell": 3}}, "all methods": {"on_each_member's_sign": {"agree": 5, "disagree": 0}, "on_each_pair's_order": {"agree": 5, "disagree": 2, "too_close_to_tell": 3}}, "HSE06-D3(BJ) against r²SCAN+rVV10": {"on_each_member's_sign": {"agree": 5, "disagree": 0}, "on_each_pair's_order": {"agree": 7, "disagree": 0, "too_close_to_tell": 3}, "mean_difference": -0.12, "mean_absolute_difference_as_percent_of_the_mean_size": 24.8, "mean_absolute_difference_in_changes_between_members_as_percent_of_their_mean_size": 7.0}, "rev-vdW-DF2 against r²SCAN+rVV10": {"on_each_member's_sign": {"agree": 5, "disagree": 0}, "on_each_pair's_order": {"agree": 7, "disagree": 0, "too_close_to_tell": 3}, "mean_difference": 0.0, "mean_absolute_difference_as_percent_of_the_mean_size": 2.5, "mean_absolute_difference_in_changes_between_members_as_percent_of_their_mean_size": 7.0}, "ωB97M-V against r²SCAN+rVV10": {"on_each_member's_sign": {"agree": 5, "disagree": 0}, "on_each_pair's_order": {"agree": 7, "disagree": 0, "too_close_to_tell": 3}, "mean_difference": -0.046, "mean_absolute_difference_as_percent_of_the_mean_size": 9.5, "mean_absolute_difference_in_changes_between_members_as_percent_of_their_mean_size": 3.2}, "RPBE against r²SCAN+rVV10": {"on_each_member's_sign": {"agree": 5, "disagree": 0}, "on_each_pair's_order": {"agree": 5, "disagree": 2, "too_close_to_tell": 3}, "mean_difference": 0.086, "mean_absolute_difference_as_percent_of_the_mean_size": 19.4, "mean_absolute_difference_in_changes_between_members_as_percent_of_their_mean_size": 35.4}}}, {"quantity": "the energy for the atom to leave with its ligands, in eV", "methods_and_checks": ["A model of a step in thermal atomic layer etching. Materials and reagents are varied systematically, so this pair needn't be a known or workable etch. Each value is the energy of its equation's right side less the left, so a large positive one is a very unfavourable step. What isn't in square brackets is a gas. Each gas is the one written molecule, though some would condense or form dimers, as those of Al and Ga do strongly. Plane-wave PAW DFT, with no zero-point terms. Learned potentials proposed the structures, r²SCAN+rVV10 converged them, and any other method is a single point on those. RPBE has no dispersion term, so can put a state that dispersion binds, as it does a large adsorbed molecule, far too high. This sort missed our check against the temperatures at which chlorosilanes and TiCl₄ begin to etch fluoride powders, which tests only an order. Over 17 cases, the energy of an atom's whole removal from one flat face in r²SCAN+rVV10 put 28 of 38 like pairs (74%) in the measured order, where the mark was 75% and chance gives 50%. Those cases rest on seven slabs, and no other ligand or sort of surface was tested. With two or more ligands on the atom, one search alone can miss a far lower form. "], "members": [{"member": "amorphous AlF₃", "note": "[Al with 1 Br] → [vacancy] + AlF₂Br. Its own record lists a doubt.", "r²SCAN+rVV10": 4.24, "HSE06-D3(BJ)": 3.83, "rev-vdW-DF2": 3.57, "RPBE": 2.25, "ωB97M-V": 4.09}, {"member": "α-AlF₃(01-12) at its fivefold site", "note": "[Al with 1 Br] → [vacancy] + AlF₂Br. With 1 Br, 1 of the surface's own F has gone to a new site, and that state's energy includes this, on which the methods can differ much. By a learned potential, the surface with 1 Br on its Al atom and 1 F fewer is metastable by about 0.7 eV. In r²SCAN+rVV10 the vacancy can heal by 0.7 eV.", "r²SCAN+rVV10": 4.86, "HSE06-D3(BJ)": 4.41, "rev-vdW-DF2": 3.98, "RPBE": 2.19, "ωB97M-V": 4.68}, {"member": "α-AlF₃(01-12) at its sixfold site", "note": "[Al with 1 Br] → [vacancy] + AlF₂Br. In r²SCAN+rVV10 the vacancy can heal by 0.8 eV.", "r²SCAN+rVV10": 5.59, "HSE06-D3(BJ)": 5.2, "rev-vdW-DF2": 4.67, "RPBE": 3.03, "ωB97M-V": 5.41}, {"member": "α-AlF₃(01-12) with one added AlF₃ unit", "note": "[Al with 1 Br] → [vacancy] + AlF₂Br.", "r²SCAN+rVV10": 3.37, "HSE06-D3(BJ)": 3.1, "rev-vdW-DF2": 2.74, "RPBE": 1.67, "ωB97M-V": 3.21}, {"member": "α-AlF₃(11-20)", "note": "[Al with 1 Br] → [vacancy] + AlF₂Br. In r²SCAN+rVV10 the vacancy can heal by 0.9 eV.", "r²SCAN+rVV10": 4.22, "HSE06-D3(BJ)": 3.9, "rev-vdW-DF2": 3.48, "RPBE": 2.0, "ωB97M-V": 4.04}], "agreement": {"margin": 0.03, "all methods but RPBE": {"on_each_member's_sign": {"agree": 5, "disagree": 0}, "on_each_pair's_order": {"agree": 9, "disagree": 1}}, "all methods": {"on_each_member's_sign": {"agree": 5, "disagree": 0}, "on_each_pair's_order": {"agree": 8, "disagree": 2}}, "HSE06-D3(BJ) against r²SCAN+rVV10": {"on_each_member's_sign": {"agree": 5, "disagree": 0}, "on_each_pair's_order": {"agree": 9, "disagree": 0, "too_close_to_tell": 1}, "mean_difference": -0.368, "mean_absolute_difference_as_percent_of_the_mean_size": 8.3, "mean_absolute_difference_in_changes_between_members_as_percent_of_their_mean_size": 8.9}, "rev-vdW-DF2 against r²SCAN+rVV10": {"on_each_member's_sign": {"agree": 5, "disagree": 0}, "on_each_pair's_order": {"agree": 9, "disagree": 0, "too_close_to_tell": 1}, "mean_difference": -0.768, "mean_absolute_difference_as_percent_of_the_mean_size": 17.2, "mean_absolute_difference_in_changes_between_members_as_percent_of_their_mean_size": 15.6}, "ωB97M-V against r²SCAN+rVV10": {"on_each_member's_sign": {"agree": 5, "disagree": 0}, "on_each_pair's_order": {"agree": 9, "disagree": 0, "too_close_to_tell": 1}, "mean_difference": -0.17, "mean_absolute_difference_as_percent_of_the_mean_size": 3.8, "mean_absolute_difference_in_changes_between_members_as_percent_of_their_mean_size": 1.6}, "RPBE against r²SCAN+rVV10": {"on_each_member's_sign": {"agree": 5, "disagree": 0}, "on_each_pair's_order": {"agree": 8, "disagree": 1, "too_close_to_tell": 1}, "mean_difference": -2.23, "mean_absolute_difference_as_percent_of_the_mean_size": 50.0, "mean_absolute_difference_in_changes_between_members_as_percent_of_their_mean_size": 49.4}}}, {"quantity": "the energy of the whole removal from this site, in eV", "methods_and_checks": ["A model of a step in thermal atomic layer etching. Materials and reagents are varied systematically, so this pair needn't be a known or workable etch. Each value is the energy of its equation's right side less the left, so a large positive one is a very unfavourable step. What isn't in square brackets is a gas. Each gas is the one written molecule, though some would condense or form dimers, as those of Al and Ga do strongly. Plane-wave PAW DFT, with no zero-point terms. Learned potentials proposed the structures, r²SCAN+rVV10 converged them, and any other method is a single point on those. RPBE has no dispersion term, so can put a state that dispersion binds, as it does a large adsorbed molecule, far too high. This sort missed our check against the temperatures at which chlorosilanes and TiCl₄ begin to etch fluoride powders, which tests only an order. Over 17 cases, the energy of an atom's whole removal from one flat face in r²SCAN+rVV10 put 28 of 38 like pairs (74%) in the measured order, where the mark was 75% and chance gives 50%. Those cases rest on seven slabs, and no other ligand or sort of surface was tested. With two or more ligands on the atom, one search alone can miss a far lower form. "], "members": [{"member": "amorphous AlF₃", "note": "[surface] + HBr → [vacancy] + AlF₂Br + HF. Its own record lists a doubt.", "r²SCAN+rVV10": 4.61, "HSE06-D3(BJ)": 4.07, "rev-vdW-DF2": 3.93, "RPBE": 2.62, "ωB97M-V": 4.41}, {"member": "α-AlF₃(01-12) at its fivefold site", "note": "[surface] + HBr → [vacancy] + AlF₂Br + HF. In r²SCAN+rVV10 the vacancy can heal by 0.7 eV.", "r²SCAN+rVV10": 5.91, "HSE06-D3(BJ)": 5.37, "rev-vdW-DF2": 5.0, "RPBE": 3.43, "ωB97M-V": 5.68}, {"member": "α-AlF₃(01-12) at its sixfold site", "note": "[surface] + HBr → [vacancy] + AlF₂Br + HF. In r²SCAN+rVV10 the vacancy can heal by 0.8 eV.", "r²SCAN+rVV10": 5.98, "HSE06-D3(BJ)": 5.44, "rev-vdW-DF2": 5.06, "RPBE": 3.51, "ωB97M-V": 5.74}, {"member": "α-AlF₃(01-12) with one added AlF₃ unit", "note": "[surface] + HBr → [vacancy] + AlF₂Br + HF.", "r²SCAN+rVV10": 3.73, "HSE06-D3(BJ)": 3.33, "rev-vdW-DF2": 3.1, "RPBE": 2.01, "ωB97M-V": 3.53}, {"member": "α-AlF₃(11-20)", "note": "[surface] + HBr → [vacancy] + AlF₂Br + HF. In r²SCAN+rVV10 the vacancy can heal by 0.9 eV.", "r²SCAN+rVV10": 4.5, "HSE06-D3(BJ)": 4.05, "rev-vdW-DF2": 3.77, "RPBE": 2.42, "ωB97M-V": 4.27}], "agreement": {"margin": 0.03, "all methods but RPBE": {"on_each_member's_sign": {"agree": 5, "disagree": 0}, "on_each_pair's_order": {"agree": 9, "disagree": 0, "too_close_to_tell": 1}}, "all methods": {"on_each_member's_sign": {"agree": 5, "disagree": 0}, "on_each_pair's_order": {"agree": 9, "disagree": 0, "too_close_to_tell": 1}}, "HSE06-D3(BJ) against r²SCAN+rVV10": {"on_each_member's_sign": {"agree": 5, "disagree": 0}, "on_each_pair's_order": {"agree": 9, "disagree": 0, "too_close_to_tell": 1}, "mean_difference": -0.494, "mean_absolute_difference_as_percent_of_the_mean_size": 10.0, "mean_absolute_difference_in_changes_between_members_as_percent_of_their_mean_size": 6.3}, "rev-vdW-DF2 against r²SCAN+rVV10": {"on_each_member's_sign": {"agree": 5, "disagree": 0}, "on_each_pair's_order": {"agree": 10, "disagree": 0}, "mean_difference": -0.774, "mean_absolute_difference_as_percent_of_the_mean_size": 15.6, "mean_absolute_difference_in_changes_between_members_as_percent_of_their_mean_size": 13.7}, "ωB97M-V against r²SCAN+rVV10": {"on_each_member's_sign": {"agree": 5, "disagree": 0}, "on_each_pair's_order": {"agree": 10, "disagree": 0}, "mean_difference": -0.22, "mean_absolute_difference_as_percent_of_the_mean_size": 4.4, "mean_absolute_difference_in_changes_between_members_as_percent_of_their_mean_size": 1.9}, "RPBE against r²SCAN+rVV10": {"on_each_member's_sign": {"agree": 5, "disagree": 0}, "on_each_pair's_order": {"agree": 10, "disagree": 0}, "mean_difference": -2.15, "mean_absolute_difference_as_percent_of_the_mean_size": 43.4, "mean_absolute_difference_in_changes_between_members_as_percent_of_their_mean_size": 33.8}}}, {"quantity": "the energy to take up the last ligand from another reagent, in eV", "methods_and_checks": ["A model of a step in thermal atomic layer etching. Materials and reagents are varied systematically, so this pair needn't be a known or workable etch. Each value is the energy of its equation's right side less the left, so a large positive one is a very unfavourable step. What isn't in square brackets is a gas. Each gas is the one written molecule, though some would condense or form dimers, as those of Al and Ga do strongly. Plane-wave PAW DFT, with no zero-point terms. Learned potentials proposed the structures, r²SCAN+rVV10 converged them, and any other method is a single point on those. RPBE has no dispersion term, so can put a state that dispersion binds, as it does a large adsorbed molecule, far too high. This sort missed our check against the temperatures at which chlorosilanes and TiCl₄ begin to etch fluoride powders, which tests only an order. Over 17 cases, the energy of an atom's whole removal from one flat face in r²SCAN+rVV10 put 28 of 38 like pairs (74%) in the measured order, where the mark was 75% and chance gives 50%. Those cases rest on seven slabs, and no other ligand or sort of surface was tested. With two or more ligands on the atom, one search alone can miss a far lower form. "], "members": [{"member": "amorphous AlF₃", "note": "[surface] + SiBr₄ → [Al with 1 Br] + SiFBr₃. Its own record lists a doubt.", "r²SCAN+rVV10": -0.18, "HSE06-D3(BJ)": -0.17, "rev-vdW-DF2": -0.12, "RPBE": -0.09, "ωB97M-V": -0.21}, {"member": "α-AlF₃(01-12) at its fivefold site", "note": "[surface] + SiBr₄ → [Al with 1 Br] + SiFBr₃. With 1 Br, 1 of the surface's own F has gone to a new site, and that state's energy includes this, on which the methods can differ much. By a learned potential, the surface with 1 Br on its Al atom and 1 F fewer is metastable by about 0.7 eV.", "r²SCAN+rVV10": 0.5, "HSE06-D3(BJ)": 0.55, "rev-vdW-DF2": 0.54, "RPBE": 0.78, "ωB97M-V": 0.46}, {"member": "α-AlF₃(01-12) at its sixfold site", "note": "[surface] + SiBr₄ → [Al with 1 Br] + SiFBr₃.", "r²SCAN+rVV10": -0.17, "HSE06-D3(BJ)": -0.16, "rev-vdW-DF2": -0.1, "RPBE": 0.02, "ωB97M-V": -0.21}, {"member": "α-AlF₃(01-12) with one added AlF₃ unit", "note": "[surface] + SiBr₄ → [Al with 1 Br] + SiFBr₃.", "r²SCAN+rVV10": -0.19, "HSE06-D3(BJ)": -0.17, "rev-vdW-DF2": -0.12, "RPBE": -0.12, "ωB97M-V": -0.22}, {"member": "α-AlF₃(11-20)", "note": "[surface] + SiBr₄ → [Al with 1 Br] + SiFBr₃.", "r²SCAN+rVV10": -0.28, "HSE06-D3(BJ)": -0.26, "rev-vdW-DF2": -0.19, "RPBE": -0.03, "ωB97M-V": -0.31}], "agreement": {"margin": 0.03, "all methods but RPBE": {"on_each_member's_sign": {"agree": 5, "disagree": 0}, "on_each_pair's_order": {"agree": 7, "disagree": 0, "too_close_to_tell": 3}}, "all methods": {"on_each_member's_sign": {"agree": 3, "disagree": 0, "too_close_to_tell": 2}, "on_each_pair's_order": {"agree": 5, "disagree": 2, "too_close_to_tell": 3}}, "HSE06-D3(BJ) against r²SCAN+rVV10": {"on_each_member's_sign": {"agree": 5, "disagree": 0}, "on_each_pair's_order": {"agree": 7, "disagree": 0, "too_close_to_tell": 3}, "mean_difference": 0.022, "mean_absolute_difference_as_percent_of_the_mean_size": 8.3, "mean_absolute_difference_in_changes_between_members_as_percent_of_their_mean_size": 5.7}, "rev-vdW-DF2 against r²SCAN+rVV10": {"on_each_member's_sign": {"agree": 5, "disagree": 0}, "on_each_pair's_order": {"agree": 7, "disagree": 0, "too_close_to_tell": 3}, "mean_difference": 0.066, "mean_absolute_difference_as_percent_of_the_mean_size": 25.0, "mean_absolute_difference_in_changes_between_members_as_percent_of_their_mean_size": 7.0}, "ωB97M-V against r²SCAN+rVV10": {"on_each_member's_sign": {"agree": 5, "disagree": 0}, "on_each_pair's_order": {"agree": 7, "disagree": 0, "too_close_to_tell": 3}, "mean_difference": -0.034, "mean_absolute_difference_as_percent_of_the_mean_size": 12.9, "mean_absolute_difference_in_changes_between_members_as_percent_of_their_mean_size": 1.9}, "RPBE against r²SCAN+rVV10": {"on_each_member's_sign": {"agree": 3, "disagree": 0, "too_close_to_tell": 2}, "on_each_pair's_order": {"agree": 5, "disagree": 2, "too_close_to_tell": 3}, "mean_difference": 0.176, "mean_absolute_difference_as_percent_of_the_mean_size": 66.7, "mean_absolute_difference_in_changes_between_members_as_percent_of_their_mean_size": 36.7}}}, {"quantity": "the energy of the whole removal from this site by that reagent, in eV", "methods_and_checks": ["A model of a step in thermal atomic layer etching. Materials and reagents are varied systematically, so this pair needn't be a known or workable etch. Each value is the energy of its equation's right side less the left, so a large positive one is a very unfavourable step. What isn't in square brackets is a gas. Each gas is the one written molecule, though some would condense or form dimers, as those of Al and Ga do strongly. Plane-wave PAW DFT, with no zero-point terms. Learned potentials proposed the structures, r²SCAN+rVV10 converged them, and any other method is a single point on those. RPBE has no dispersion term, so can put a state that dispersion binds, as it does a large adsorbed molecule, far too high. This sort missed our check against the temperatures at which chlorosilanes and TiCl₄ begin to etch fluoride powders, which tests only an order. Over 17 cases, the energy of an atom's whole removal from one flat face in r²SCAN+rVV10 put 28 of 38 like pairs (74%) in the measured order, where the mark was 75% and chance gives 50%. Those cases rest on seven slabs, and no other ligand or sort of surface was tested. With two or more ligands on the atom, one search alone can miss a far lower form. "], "members": [{"member": "amorphous AlF₃", "note": "[surface] + SiBr₄ → [vacancy] + AlF₂Br + SiFBr₃. Its own record lists a doubt.", "r²SCAN+rVV10": 4.06, "HSE06-D3(BJ)": 3.66, "rev-vdW-DF2": 3.45, "RPBE": 2.16, "ωB97M-V": 3.88}, {"member": "α-AlF₃(01-12) at its fivefold site", "note": "[surface] + SiBr₄ → [vacancy] + AlF₂Br + SiFBr₃. In r²SCAN+rVV10 the vacancy can heal by 0.7 eV.", "r²SCAN+rVV10": 5.36, "HSE06-D3(BJ)": 4.97, "rev-vdW-DF2": 4.52, "RPBE": 2.97, "ωB97M-V": 5.14}, {"member": "α-AlF₃(01-12) at its sixfold site", "note": "[surface] + SiBr₄ → [vacancy] + AlF₂Br + SiFBr₃. In r²SCAN+rVV10 the vacancy can heal by 0.8 eV.", "r²SCAN+rVV10": 5.43, "HSE06-D3(BJ)": 5.04, "rev-vdW-DF2": 4.58, "RPBE": 3.05, "ωB97M-V": 5.2}, {"member": "α-AlF₃(01-12) with one added AlF₃ unit", "note": "[surface] + SiBr₄ → [vacancy] + AlF₂Br + SiFBr₃.", "r²SCAN+rVV10": 3.18, "HSE06-D3(BJ)": 2.93, "rev-vdW-DF2": 2.62, "RPBE": 1.55, "ωB97M-V": 2.99}, {"member": "α-AlF₃(11-20)", "note": "[surface] + SiBr₄ → [vacancy] + AlF₂Br + SiFBr₃. In r²SCAN+rVV10 the vacancy can heal by 0.9 eV.", "r²SCAN+rVV10": 3.95, "HSE06-D3(BJ)": 3.64, "rev-vdW-DF2": 3.29, "RPBE": 1.97, "ωB97M-V": 3.73}], "agreement": {"margin": 0.03, "all methods but RPBE": {"on_each_member's_sign": {"agree": 5, "disagree": 0}, "on_each_pair's_order": {"agree": 9, "disagree": 0, "too_close_to_tell": 1}}, "all methods": {"on_each_member's_sign": {"agree": 5, "disagree": 0}, "on_each_pair's_order": {"agree": 9, "disagree": 0, "too_close_to_tell": 1}}, "HSE06-D3(BJ) against r²SCAN+rVV10": {"on_each_member's_sign": {"agree": 5, "disagree": 0}, "on_each_pair's_order": {"agree": 9, "disagree": 0, "too_close_to_tell": 1}, "mean_difference": -0.348, "mean_absolute_difference_as_percent_of_the_mean_size": 7.9, "mean_absolute_difference_in_changes_between_members_as_percent_of_their_mean_size": 6.4}, "rev-vdW-DF2 against r²SCAN+rVV10": {"on_each_member's_sign": {"agree": 5, "disagree": 0}, "on_each_pair's_order": {"agree": 10, "disagree": 0}, "mean_difference": -0.704, "mean_absolute_difference_as_percent_of_the_mean_size": 16.0, "mean_absolute_difference_in_changes_between_members_as_percent_of_their_mean_size": 13.7}, "ωB97M-V against r²SCAN+rVV10": {"on_each_member's_sign": {"agree": 5, "disagree": 0}, "on_each_pair's_order": {"agree": 10, "disagree": 0}, "mean_difference": -0.208, "mean_absolute_difference_as_percent_of_the_mean_size": 4.7, "mean_absolute_difference_in_changes_between_members_as_percent_of_their_mean_size": 2.2}, "RPBE against r²SCAN+rVV10": {"on_each_member's_sign": {"agree": 5, "disagree": 0}, "on_each_pair's_order": {"agree": 10, "disagree": 0}, "mean_difference": -2.06, "mean_absolute_difference_as_percent_of_the_mean_size": 46.8, "mean_absolute_difference_in_changes_between_members_as_percent_of_their_mean_size": 33.8}}}]}